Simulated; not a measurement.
{"formula": "Fe3PdN", "space_group": "Pm-3m", "property": "barrier to an atom's migration", "of": {"atom": "N", "mechanism": "interstitial", "path": "the easiest"}, "method": {"name": "r²SCAN in a supercell, on paths from nudged elastic bands in the learned potential PET-OMat", "program": "The DFT code, with UPET 0.3.1 and ASE 3.30 for the paths", "known_error": ""}, "notes": ["The barrier is the least energy, above the lowest form of one isolated interstitial, at which the hops that were found join into an endless path. The energy to make the interstitial, its binding to other defects, and zero-point motion are left out.", "The supercell has 80 atoms and repeats every 10.9 Å, with the crystal's lattice held. The interstitial is neutral, since the crystal is a metal.", "The potential's own figures, the hops' lengths and the size corrections come from structures that the learned potential PET-OMat relaxed and DFT didn't. The potential was trained on PBE.", "Each energy has its own size correction, for the strain between the defect and its periodic copies, which the potential finds in a cell of 320 atoms.", "The search follows a limited number of forms and hops, and can miss a lower path.", "Fixed settings of the search for hops, unless a run says otherwise: BFGS relaxes the defect's forms to 0.015 eV/Å or for 150 steps, whichever comes first. Each hop is first relaxed halfway along, in up to 5 of the roomiest ways past the atoms in between. Only hops that may bear on a barrier, and a few more, get a band, by one of those ways. Another way gets one only if its middle lies below that band's top, so a lower way can be missed. A band starts with 5 to 9 images between its ends, and has springs of 1 eV/Å² and the improved tangent. FIRE moves it to 0.3 eV/Å or for 25 steps, and then, with its top image climbing and looser limits for the others, to 0.04 eV/Å or for 80 steps. A band that passes a resting place is split there. A top image that hasn't settled is then moved on its own, by BFGS. A hop is given up if its ends relax to other places, if over 0.12 eV/Å is left on its top image, or if an atom jumps over 2.2 Å between images. In a larger cell BFGS relaxes each form and saddle to 0.01 eV/Å or for 110 steps, with a saddle kept from moving along its unstable mode, or along its band if none is found. It counts as lost there if its fastest atom's distance to one of its 4 nearest neighbours changes by over 0.3 Å. Any band still running 120 minutes into the search is stopped, and so is any relaxation at 180 minutes.", "Fixed settings of the denser bands in PET-OMat: up to 12 hops that still have no saddle, and may decide the easiest path or the barrier that was asked for, get such bands from two starts, and keep the lower. Those have 7 to 35 images between their ends, whatever number the run has set, and springs of 5 eV/Å². FIRE moves them whole for up to 250 steps, and only then do their top images climb, by BFGS. They are given up 220 minutes into the search, and in this potential the search's other two limits on time are 180 minutes longer than usual.", "Fixed settings of DFT's correction of a hop: it takes up to 10 quasi-Newton steps, which start from the potential's force constants and move no atom over 0.2 Å. They end once the next is predicted to change the energy by under 0.02 eV, or 0.06 after the last that is allowed, and that change is added. A saddle whose first forces reach 0.15 eV/Å (rms) is also tested by a step off it, if any step is left.", "The remaining notes are on the crystal's structure and ground state.", "r²SCAN can give a metal moments that are too large, or that the real one lacks, and can choose the wrong order."], "caution": "Some of these results are doubtful; see the notes after them.", "structure": {"cell": {"a": 3.846}, "sites": [["Fe", "3c", 0, 0.5, 0.5], ["Pd", "1a", 0, 0, 0], ["N", "1b", 0.5, 0.5, 0.5]], "relaxed_in": "r²SCAN", "starting_structure": "a calculated one from the Materials Project"}, "values": {"barrier_eV": 1.33, "path_crosses_the_crystal": "in all three directions", "hops_calculated_in_DFT": [{"between": "two like interstitial sites", "length_Å": 2.72, "direction": "along ⟨110⟩", "saddle_above_the_lowest_form_eV": 1.33}], "neighbours_of_the_moving_atom": {"at_the_limiting_saddle": "3 Fe at 1.81 to 1.93 Å and 1 Pd at 1.93 Å", "nearest_other_atom_there": "N at 2.34 Å", "nearest_Fe_there_had_they_not_moved": "1.66 to 2.13 Å"}, "size_correction_in_the_barrier_eV": -0.12, "by_the_learned_potential_alone": {"barrier_eV": 1.4, "energies_along_the_limiting_hop_without_size_correction_eV": [0.0, 0.08, 0.74, 1.52, 1.41, 1.51, 0.74, 0.07, 0.0], "limiting_hop_bows_by_Å": 0.8}}, "ground_state": {"method": "r²SCAN", "program": "dft", "energy_above_hull_meV_per_atom": 0, "magnetic_order": "ferromagnetic"}, "notes_on_the_results": {"notes": ["As the potential relaxes it, without DFT, the interstitial is at (0.00, 0.00, 0.50), with 4 Fe at 1.89 Å and 2 Pd at 2.10 Å.", "In the potential, and before any correction for the cell's size, the limiting hop has a resting place on the way, 0.11 eV below the saddle.", "The supercell's net moment is 139.2 μB with the interstitial at rest, and 139.1 at the saddle. Each was started from one pattern of spins, and other states of the spins or orbitals, which weren't searched, could shift the barrier.", "On the potential's interstitial and saddle, r²SCAN found forces of 0.21 eV/Å (rms). Relaxing them in r²SCAN moved atoms by up to 0.20 Å. That took 1 step for the interstitial and 8 steps for the saddle.", "Of 6 candidate hops, the potential has a finished band for 4. The search dropped 2 of the 6 beforehand, for lying over about 5 eV halfway or for sliding to another resting place. With no correction for the cell's size, it has the limiting hop's top at 1.52 eV. The lowest hops that this calculation left to the potential are one in which 2 atoms move together, by 2.72 and 2.72 Å, with its top at 1.79 eV; another in which 2 atoms move together, by 2.72 and 2.72 Å, at 1.79 eV; another in which 2 atoms move together, by 2.72 and 2.72 Å, at 1.85 eV.", "To the potential this lattice is squeezed, with a mean pressure of 3.3 GPa, which can shift its own values. PET-OMat takes no spins as input, and learned mostly from parallel ones.", "In the supercell the potential has 1.52 eV for the saddle that limits its own easiest path, and on the same structures, with no atom moved, a second potential, MACE-MPA-0, has 1.20 eV."]}, "run_times": {"this_property": ["The learned potential PET-OMat, relaxations and nudged elastic bands for an interstitial's hops, then single points of the smaller cell in MACE-MPA-0 (81 atoms, at least 4 paths, minima and saddles relaxed again with 321 atoms): 7.0 min on 16 vCPUs (AMD EPYC).", "The learned potential PET-OMat, finite-difference Hessian to precondition DFT's steps, 2 runs (81 atoms): 62 to 63 s each on 4 vCPUs (AMD EPYC).", "r²SCAN single point, 11 runs (81 atoms, 4×4×4 k-mesh, spin-polarised): 96 s to 9.9 min each on 16 vCPUs (AMD EPYC), summing to 64 min.", "Together these used 19 vCPU-hours."]}}